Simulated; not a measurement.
{"formula": "Mg2Zn2Ga3", "space_group": "C2/m", "property": "electric field gradients and quadrupole couplings", "method": {"name": "r²SCAN", "program": "dft", "known_error": "In our tests on 74 crystals, 83 quadrupole couplings of various elements lay typically 10% from the measured ones, and within 25% four times in five, though small ones can be far off."}, "notes": ["The gradients are for atoms at rest. Vzz is the tensor's principal value of largest size. A coupling is the size of eQVzz/h, for the isotope's tabulated quadrupole moment Q (Stone, IAEA, INDC(NDS)-0833, 2021). A site's number counts its element's sites in the structure's order."], "caution": "Some of these results are doubtful; see the notes after them.", "structure": {"cell": {"a": 9.766, "b": 3.923, "c": 6.548, "beta": 95.92}, "sites": [["Mg", "4i", 0.3712, 0, 0.6617], ["Zn", "4i", 0.0859, 0, 0.6484], ["Ga", "2a", 0, 0, 0], ["Ga", "4i", 0.3081, 0, 0.1295]], "relaxed_in": "r²SCAN", "starting_structure": "a calculated one from the Alexandria database"}, "values": {"sites": {"Mg": {"Vzz_1e21_V_per_m2": -0.68, "asymmetry": 0.62, "isotope": "25Mg", "quadrupole_coupling_size_MHz": 3.27, "highest_NQR_line_MHz": 0.92}, "Zn": {"Vzz_1e21_V_per_m2": -2.26, "asymmetry": 0.78, "isotope": "67Zn", "quadrupole_coupling_size_MHz": 6.68, "highest_NQR_line_MHz": 1.83}, "Ga1": {"Vzz_1e21_V_per_m2": -8.76, "asymmetry": 0.33, "Vzz_axis": "towards a neighbouring Zn", "isotope": "69Ga", "quadrupole_coupling_size_MHz": 36.2, "highest_NQR_line_MHz": 18.4}, "Ga2": {"Vzz_1e21_V_per_m2": -3.49, "asymmetry": 0.91, "Vzz_axis": "along b", "isotope": "69Ga", "quadrupole_coupling_size_MHz": 14.4, "highest_NQR_line_MHz": 8.14}}}, "ground_state": {"method": "r²SCAN", "program": "dft", "energy_above_hull_meV_per_atom": 104, "magnetic_order": "none"}, "notes_on_the_results": {"notes": ["By Löwdin's projections, Ga1's p orbital along the axis of Vzz holds 1.13 electrons, and the two across it 0.73 each on average; Ga2's p orbital along the axis of Vzz holds 0.86 electrons, and the two across it 0.87 each on average. These counts move charge from anions to cations, so they compare only between sites with like neighbours, and to about 0.03 electron. In our tests such counts followed large changes of a gradient, but not always those of about 10%.", "At Mg and Zn, a coarser mesh of k-points may change the gradient by up to a quarter, or by 0.04 × 10²¹ V/m² where it is small.", "Where the asymmetry is near 1, Vzz's sign and axis say little."]}, "run_times": {"this_property": ["r²SCAN single point with electric field gradients, 2 runs (7 atoms): 15 s (1,600 k-points) and 27 s (3,402 k-points) on 16 vCPUs (AMD EPYC).", "r²SCAN single point (7 atoms, 750 k-points): 10 s on 16 vCPUs (AMD EPYC).", "Together these used 14 vCPU-minutes."]}}